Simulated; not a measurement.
{"formula": "Mg2MnRuAs2", "space_group": "Ibam", "property": "electric field gradients and quadrupole couplings", "method": {"name": "r²SCAN", "program": "dft", "known_error": "In our tests on 74 crystals, none a known magnet or with a U, 83 quadrupole couplings lay typically 10% from the measured ones, but small ones can be far off, and in four salts with nearly degenerate d orbitals Fe's Mössbauer splittings were mostly 1.6 to 3 times too large."}, "notes": ["The gradients are for atoms at rest. Vzz is the tensor's principal value of largest size. A coupling is the size of eQVzz/h, for the isotope's tabulated quadrupole moment Q (Stone, IAEA, INDC(NDS)-0833, 2021).", "The gradients are those of the magnetic state, whose order, uneven filling of the orbitals or slight distortion can give a site a gradient or an asymmetry that the structure's symmetry forbids. Where it makes a site's atoms differ, the largest is given. An NQR line leaves out the hyperfine field of that order, which would split it.", "The remaining notes are on the crystal's structure and ground state.", "r²SCAN can give a metal moments that are too large, or that the real one lacks, and can choose the wrong order."], "caution": "Some of these results are doubtful; see the notes after them.", "structure": {"cell": {"a": 5.553, "b": 12.536, "c": 5.856}, "sites": [["Mg", "8j", 0.237, 0.3386, 0], ["Mn", "4a", 0, 0, 0.25], ["Ru", "4b", 0.5, 0, 0.25], ["As", "8j", 0.2467, 0.1245, 0]], "relaxed_in": "r²SCAN", "starting_structure": "a calculated one from the Alexandria database"}, "values": {"sites": {"Mg": {"Vzz_1e21_V_per_m2": -1.66, "asymmetry": 0.11, "isotope": "25Mg", "quadrupole_coupling_size_MHz": 7.96, "highest_NQR_line_MHz": 2.38}, "Mn": {"Vzz_1e21_V_per_m2": -3.06, "asymmetry": 0.79, "isotope": "55Mn", "quadrupole_coupling_size_MHz": 24.4, "highest_NQR_line_MHz": 6.68}, "Ru": {"Vzz_1e21_V_per_m2": 2.79, "asymmetry": 0.17, "isotope": "101Ru", "quadrupole_coupling_size_MHz": 31.0, "highest_NQR_line_MHz": 9.25}, "As": {"Vzz_1e21_V_per_m2": -9.32, "asymmetry": 0.62, "Vzz_axis": "at 41° to its shortest bond (to Mn)", "isotope": "75As", "quadrupole_coupling_size_MHz": 70.1, "highest_NQR_line_MHz": 37.2}}}, "ground_state": {"method": "r²SCAN", "program": "dft", "energy_above_hull_meV_per_atom": 109, "magnetic_order": "antiferromagnetic"}, "notes_on_the_results": {"notes": ["By Löwdin's projections, As's p orbital along the axis of Vzz holds 1.55 electrons, and the two across it 1.41 each on average. These counts move charge from anions to cations, so they compare only between sites with like neighbours, and to about 0.03 electron. In our tests an imbalance of under 0.2 electron followed the gradient poorly.", "At Mg, Mn and Ru, a coarser mesh of k-points may change the gradient by up to a quarter, or by 0.04 × 10²¹ V/m² where it is small."]}, "run_times": {"this_property": ["r²SCAN single point with electric field gradients, 2 runs (24 atoms, spin-polarised): 37 s (240 k-points) and 66 s (450 k-points) on 16 vCPUs (AMD EPYC).", "r²SCAN single point (24 atoms, 240 k-points, spin-polarised): 67 s on 16 vCPUs (AMD EPYC).", "Together these used 45 vCPU-minutes."]}}